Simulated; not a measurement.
{"formula": "Lu5Si3C", "space_group": "P6_3/mcm", "property": "plasma frequency and Fermi velocity", "method": {"name": "r²SCAN", "program": "The DFT code and BoltzTraP2 26.3.1", "known_error": "In our tests on 28 metals, its plasma frequencies missed the measured ones by 13% in the median and were mostly too high, most of all in the magnets Fe and FeSn, at 1.7 and 2.6 times the measured."}, "notes": ["BoltzTraP2 interpolated the bands from 16082 irreducible k-points. The sums over the Fermi surface are at 300 K, without spin–orbit coupling. The plasma frequency is Drude's, unscreened. All electrons are taken to have one mean free path λ, which isn't calculated. Correlations that make electrons heavier are left out."], "values": {"plasma_frequency_eV": 2.35, "rms_fermi_velocity_1e5_m_per_s": 2.66, "resistivity_times_mean_free_path_1e-16_ohm_m2": 26.6, "lowest_plasma_frequency_eV": 1.53, "highest_plasma_frequency_eV": 3.44, "resistivity_times_mean_free_path_along_best_axis_1e-16_ohm_m2": 14.4, "resistivity_times_mean_free_path_along_worst_axis_1e-16_ohm_m2": 46.4}, "structure": {"cell": {"a": 8.191, "c": 6.208}, "sites": [["Lu", "4d", "1/3", "2/3", 0], ["Lu", "6g", 0.2225, 0, 0.25], ["Si", "6g", 0.5906, 0, 0.25], ["C", "2b", 0, 0, 0]], "relaxed_in": "r²SCAN", "starting_structure": "a calculated one from the Materials Project"}, "ground_state": {"method": "r²SCAN", "program": "dft", "energy_above_hull_meV_per_atom": 29, "magnetic_order": "none"}, "notes_on_the_results": {"notes": ["The plasma frequency is 1.53 eV in the ab plane and 3.44 along c, with a root mean square of 2.35. On their own k-mesh, these sums have 0.60 states per eV and atom at the Fermi level.", "The resistivity times λ is 46.4 × 10⁻¹⁶ Ω m² in the ab plane and 14.4 along c, with a harmonic mean of 26.6."]}, "run_times": {"this_property": ["r²SCAN single point with band energies, 68 runs (18 atoms, 175 k-points): from 13 s (bands at 35 k-points) to 61 s (bands at 434 k-points) on 16 vCPUs (AMD EPYC), summing to 51 min.", "BoltzTraP2, band interpolation and Boltzmann transport, 6 runs (18 atoms): from 2 s (9 bands, 35 irreducible k-points) to 47 s (9 bands, 2,200 irreducible k-points) on 4 vCPUs (AMD EPYC), summing to 67 s.", "BoltzTraP2, band interpolation and Boltzmann transport, 2 runs (18 atoms, 9 bands): 4.6 min (5,760 irreducible k-points) and 33 min (16,082 irreducible k-points) on 32 vCPUs (AMD EPYC).", "Together these used 34 vCPU-hours."]}}